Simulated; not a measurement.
{"formula": "Sr3Al2N4", "space_group": "Pnna", "property": "Seebeck coefficient against doping and temperature", "of": {"carriers": "holes"}, "method": {"name": "Boltzmann equation at a constant relaxation time, on r²SCAN's bands with spin–orbit coupling", "program": "The DFT code and BoltzTraP2 26.3.1", "known_error": "In our only tests with gaps over 1 eV in r²SCAN, on three oxides and TiCoSb, whose gaps reach 2.2 eV, it fell short of all 14 measured coefficients, typically by a third. Our checks add no k-points between the lines that a note describes, so a value can occasionally be off by several times what they show, above all where many bands cross near an edge, as in a supercell."}, "notes": ["Each mass is that of one parabolic band with as many holes and the same conductivity or Seebeck coefficient.", "The values without an axis are for grains of all orientations side by side.", "While one sign of carrier conducts, the coefficient depends on how the relaxation time changes with energy, and not on its length. The second set of values has scattering in proportion to the density of states, which in doped crystals missed measurements by more, nearly always falling short, and sometimes had the wrong sign.", "The highest power factor is sought among the dopings of 10¹⁷ to 10²¹ per cm³ that give the coefficient the carriers' own sign, and leave the Fermi level within 0.5 eV of the gap.", "Doping only moves the Fermi level in the static crystal's bands, which is crude at 10²¹ per cm³. Phonon drag and polarons are left out, and whether the crystal can be so doped or so heated isn't calculated.", "The remaining notes are on the crystal's structure and ground state.", "The gap in r²SCAN is typically 20 to 30% too narrow, by our tests."], "caution": "The crystal's structure or ground state is in some doubt; see the notes after the results.", "structure": {"cell": {"a": 5.908, "b": 9.981, "c": 9.565}, "sites": [["Sr", "4c", 0.25, 0, 0.0949], ["Sr", "8e", 0.1167, 0.1551, 0.4151], ["Al", "4c", 0.25, 0, 0.77], ["Al", "4d", 0.6697, 0.25, 0.25], ["N", "8e", 0.0205, 0.0973, 0.6703], ["N", "8e", 0.132, 0.646, 0.6283]], "relaxed_in": "r²SCAN", "starting_structure": "a calculated one from the Materials Project"}, "values": {"net_doping_per_cm3": [1e+18, 1e+19, 1e+20, 1e+21], "seebeck_coefficient_microvolt_per_K": {"300 K": [715, 517, 318, 123], "600 K": [760, 562, 363, 161], "900 K": [781, 583, 384, 182]}, "seebeck_coefficient_with_scattering_by_density_of_states_microvolt_per_K": {"300 K": [695, 496, 299, 107], "600 K": [755, 557, 359, 162], "900 K": [782, 584, 385, 186]}, "seebeck_coefficient_by_axis_microvolt_per_K": {"a": {"300 K": [715, 516, 318, 121], "600 K": [756, 557, 358, 155], "900 K": [777, 578, 380, 177]}, "b": {"300 K": [762, 564, 367, 176], "600 K": [807, 609, 410, 205], "900 K": [819, 621, 422, 218]}, "c": {"300 K": [702, 503, 304, 103], "600 K": [739, 541, 342, 137], "900 K": [758, 559, 360, 156]}}, "conductivity_over_relaxation_time_1e18_per_ohm_m_s": {"300 K": [0.0071, 0.071, 0.71, 6.6], "600 K": [0.0058, 0.058, 0.57, 5.2], "900 K": [0.0046, 0.046, 0.46, 4.2]}, "conductivity_over_relaxation_time_by_axis_1e18_per_ohm_m_s": {"a": {"300 K": [0.0059, 0.059, 0.58, 5.4], "600 K": [0.0046, 0.046, 0.46, 4.2], "900 K": [0.0036, 0.036, 0.36, 3.3]}, "b": {"300 K": [0.0035, 0.035, 0.36, 4.1], "600 K": [0.0043, 0.043, 0.43, 4.5], "900 K": [0.0042, 0.042, 0.42, 4.2]}, "c": {"300 K": [0.012, 0.12, 1.2, 10], "600 K": [0.0084, 0.084, 0.82, 7.1], "900 K": [0.006, 0.06, 0.6, 5.2]}}, "fermi_level_below_the_valence_band_top_eV": {"300 K": [-0.16, -0.1, -0.04, 0.04], "600 K": [-0.36, -0.25, -0.13, 0.01], "900 K": [-0.58, -0.41, -0.23, -0.03]}, "conductivity_mass_in_electron_masses": {"300 K": [4.0, 4.0, 4.0, 4.3], "600 K": [4.9, 4.9, 4.9, 5.4], "900 K": [6.1, 6.1, 6.2, 6.7]}, "seebeck_mass_in_electron_masses": {"300 K": [5.6, 5.6, 5.5, 4.7], "600 K": [4.0, 3.9, 3.9, 3.4], "900 K": [3.1, 3.1, 3.1, 2.7]}, "highest_power_factor_over_relaxation_time_1e10_W_per_m_K2_s": {"300 K": 11, "600 K": 14, "900 K": 14}, "doping_at_that_power_factor_per_cm3": {"300 K": 5e+20, "600 K": 7e+20, "900 K": 9e+20}, "seebeck_coefficient_at_that_power_factor_microvolt_per_K": {"300 K": 178, "600 K": 192, "900 K": 196}, "gap_of_these_bands_eV": 2.43}, "ground_state": {"method": "r²SCAN", "program": "dft", "energy_above_hull_meV_per_atom": 0, "magnetic_order": "none"}, "notes_on_the_results": {"notes": ["The bands have a gap of 2.43 eV, against a gap of 2.43 eV without spin–orbit coupling.", "Within 0.3 eV of their top, the valence bands have maxima at the zone-boundary point k = (0, 0.5, 0.5) (one valley, shared by 2 bands) and at the zone-boundary point k = (0, 0.5, 0) (one valley, shared by 2 bands, 0.30 eV lower). Here k is in the reciprocal axes of the conventional cell. Valleys with a barrier of under 15 meV between them count as one. Where two bands cross, the interpolation can make the crossing look like a valley.", "The sums count the calculated bands' states within 1.2 eV of the band edges, with BoltzTraP2's limit on the Fermi function's argument (fd._FD_XMAX) set to 60. For the second set, our script finds the mean squared velocity at each energy in bins of 0.005 meV, on up to eight randomly shifted k-meshes.", "BoltzTraP2 interpolated the bands from 281 k-points that symmetry leaves distinct, and misses further points near the edges by about 1 meV. The crystal's lattice planes lie up to 10.0 Å apart, so each k-point near a band edge was put on a line of 12 across the zone, at right angles to those planes. As a check, the sums were repeated with lines of half as many, and with a Fourier series that is smoother from one line to the next, each time with other random shifts. That changes the given tables of Seebeck coefficients and conductivities by 2% or less, with a coefficient's size taken as at least 86 μV/K and at most 500.", "The remaining notes are on the crystal's structure and ground state.", "Learned potentials relaxed some other structures of this formula and put them higher, and DFT didn't calculate them, so one may still be lower."]}, "run_times": {"this_property": ["r²SCAN+SOC single point with band energies, 2 runs (36 atoms, 16 k-points): 4 s (bands at 20 k-points) and 4 s (bands at 29 k-points) on one H100 GPU.", "r²SCAN+SOC single point with band energies (36 atoms, 16 k-points, bands at 92 k-points): 1.7 min on 16 vCPUs (AMD EPYC).", "r²SCAN+SOC single point with band energies, 2 runs (36 atoms, 16 k-points, bands at 91 k-points): 6.2 to 9.7 min each on 16 vCPUs (Intel Xeon).", "BoltzTraP2, band interpolation and Boltzmann transport, 3 runs (36 atoms, 24 bands): from 16 s to 19 s (both of those: 281 irreducible k-points) on 4 vCPUs (AMD EPYC), summing to 52 s.", "BoltzTraP2, band interpolation and search for valleys (36 atoms, 24 bands, 105 irreducible k-points): 2 s on 4 vCPUs (AMD EPYC).", "Together these used 4.8 vCPU-hours and 8 s of an H100."]}}